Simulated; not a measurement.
{"formula": "SrAlB3O6F2", "space_group": "P2_1/c", "property": "Bader charges", "method": {"name": "r²SCAN, with Bader's analysis of the density", "program": "our DFT code", "known_error": "In our tests on over 100 crystals, our DFT code's and VASP's mean charges of an element differed by 0.01 e in the median, and by about 0.3 e at most, in perchlorates, where our DFT code's match a calculation with all the electrons."}, "notes": ["A Bader charge is not an oxidation state: in a salt it's usually smaller, and in an alloy it also counts how the atoms share the space.", "Our own script averages the atoms' charges, and gives any maximum of the density on a bond between two like atoms of a non-metal or metalloid to those atoms.", "The remaining notes are on the crystal's structure and ground state.", "The gap in r²SCAN is typically 20 to 30% too narrow, by our tests."], "structure": {"cell": {"a": 6.954, "b": 12.497, "c": 7.271, "beta": 110.5}, "sites": [["Sr", "4e", 0.1624, 0.1414, 0.1255], ["Al", "4e", 0.0515, 0.0967, 0.6237], ["B", "4e", 0.2877, 0.7431, 0.0155], ["B", "4e", 0.3605, 0.5675, 0.168], ["B", "4e", 0.4778, 0.0997, 0.8543], ["O", "4e", 0.1046, 0.7171, 0.8855], ["O", "4e", 0.1671, 0.5342, 0.0839], ["O", "4e", 0.2913, 0.1397, 0.8239], ["O", "4e", 0.3423, 0.6505, 0.5372], ["O", "4e", 0.4253, 0.6686, 0.1384], ["O", "4e", 0.4867, 0.0023, 0.2109], ["F", "4e", 0.0306, 0.5358, 0.6887], ["F", "4e", 0.1561, 0.1637, 0.4567]], "relaxed_in": "r²SCAN", "starting_structure": "a calculated one from the Open Quantum Materials Database"}, "values": {"mean_charges_e": {"Sr": 1.74, "Al": 2.62, "B": 2.43, "O": -1.65, "F": -0.89}, "mean_basin_volumes_Å3": {"Sr": 17.0, "Al": 3.1, "B": 1.6, "O": 15.7, "F": 14.5}}, "ground_state": {"method": "r²SCAN", "program": "our DFT code", "energy_above_hull_meV_per_atom": 1, "magnetic_order": "none"}, "run_times": {"this_property": ["Our DFT code, r²SCAN single point with Bader charges (52 atoms, 90 k-points): 43 s on 16 vCPUs (AMD EPYC)."]}}